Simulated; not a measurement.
{"formula": "ZnIn2Te3Se", "space_group": "P1", "property": "relaxed structure and formation energy", "method": {"name": "r²SCAN+rVV10", "program": "dft", "known_error": "On compounds with a large volume per atom in our tests, it missed measured formation enthalpies by 0.06 eV per atom and volumes by 1.7% on average. Its competing phases and elements may have used any of our builds. Put on one zero, their energies agreed within 0.13 meV per atom in nine of ten, but about one magnetic run in fifty ended in another state."}, "notes": ["A learned potential took the relaxation's first steps, and DFT finished it. No distortion of lower symmetry was looked for, except any that an order of spins or orbitals brings, so the crystal may be unstable against one.", "The values with spin–orbit coupling rest on a further run, with no atom moved. All the others leave it out.", "The hull is built from a list of measured and predicted phases of these elements, in the same method. Most of those were relaxed by a learned potential and then loosely by DFT, which in a few left the potential's cell as it was.", "A label such as In1 counts that element's sites, in the structure's order.", "The formation energy is relative to hcp Zn, fcc In, trigonal Te and trigonal Se.", "Our list of phases has no other structure of this formula, so none was compared.", "The gap in r²SCAN+rVV10 is typically 20 to 30% too narrow, by our tests.", "With spin–orbit coupling a gap in r²SCAN+rVV10 is usually too narrow, so it needn't be nearer the real one than the gap without."], "values": {"formation_energy_eV_per_atom": -0.53, "energy_above_hull_meV_per_atom": 9, "cohesive_energy_eV_per_atom": 2.99, "band_gap_eV": 1.27, "gap_is_direct": true, "least_direct_gap_eV": 1.27, "density_g_per_cm3": 5.65, "volume_Å3_per_atom": 31.79, "magnetic_order": "none", "formation_energy_with_spin_orbit_eV_per_atom": -0.525, "band_gap_with_spin_orbit_eV": 1.06, "least_direct_gap_with_spin_orbit_eV": 1.06, "dimensions_of_bonding": 3, "is_polar": true, "nearest_neighbours_Å": {"Zn–Se": 2.47, "In–Se": 2.63, "Zn–Te": 2.65}, "neighbours": {"Zn": "1 Se at 2.47 Å and 3 Te (2 at 2.65 and 1 at 2.66 Å) [ZnSeTe₃ tetrahedron, angles 103 to 115°]", "In1 and In2": "1 Se at 2.63 Å and 3 Te at 2.79 to 2.81 Å [InSeTe₃ tetrahedron, angles 103 to 118°]", "Te1, Te2 and Te3": "1 Zn at 2.65 to 2.66 Å and 2 In at 2.79 to 2.81 Å", "Se": "1 Zn at 2.47 Å and 2 In at 2.63 Å"}, "lowest_mixture_of_other_formulas": [{"formula": "ZnIn2Te4", "space_group": "I-4", "share_of_atoms": 0.75, "formation_energy_eV_per_atom": -0.473, "structure_is_from": "the Materials Project"}, {"formula": "ZnIn2Se4", "space_group": "I-4", "share_of_atoms": 0.25, "formation_energy_eV_per_atom": -0.737, "structure_is_from": "the Materials Project"}], "energy_above_that_mixture_meV_per_atom": 9}, "structure": {"cell": {"a": 6.047, "b": 6.06, "c": 7.409, "alpha": 65.96, "beta": 65.98, "gamma": 89.43}, "sites": [["Zn", "1a", 0, 0, 0], ["In", "1a", 0.2355, 0.7572, 0.4841], ["In", "1a", 0.4818, 0.5195, 0.9975], ["Te", "1a", 0.393, 0.3567, 0.7263], ["Te", "1a", 0.6425, 0.1416, 0.2621], ["Te", "1a", 0.8585, 0.9348, 0.7283], ["Se", "1a", 0.0877, 0.6283, 0.247]], "relaxed_in": "r²SCAN+rVV10", "before_relaxation": {"source": "a calculated one from the Open Quantum Materials Database", "space_group": "P1", "cell": {"a": 6.124, "b": 6.141, "c": 7.517, "alpha": 66.13, "beta": 66.08, "gamma": 89.2}, "sites": [["Zn", "1a", 0, 0, 0], ["In", "1a", 0.2387, 0.7575, 0.4856], ["In", "1a", 0.4834, 0.5178, 0.9983], ["Te", "1a", 0.3935, 0.3535, 0.7281], ["Te", "1a", 0.6431, 0.1409, 0.2643], ["Te", "1a", 0.8562, 0.9328, 0.7295], ["Se", "1a", 0.091, 0.6294, 0.2475]]}}, "notes_on_the_results": {"notes": ["Through its 3 Te and 1 Se, Zn shares corners with 8 In. Through its 3 Te and 1 Se, each In shares corners with 4 Zn and 4 In (In–Se/Te–In 101 to 104°).", "No moments survive from a start with parallel spins.", "The band gap is direct, at Γ."]}, "run_times": {"relaxation_and_ground_state": ["The learned potential PET-MAD, first guess at the structure, which DFT may not use (7 atoms): 11 s on 4 vCPUs (AMD EPYC).", "r²SCAN+rVV10 single point, 2 runs (7 atoms): 12 s (36 k-points) and 24 s (45 k-points, spin-polarised) on 4 vCPUs (AMD EPYC).", "r²SCAN+rVV10 single point (7 atoms, 180 k-points): 14 s on 16 vCPUs (AMD EPYC).", "r²SCAN+rVV10 relaxation (7 atoms, 45 k-points, 5 steps): 12 s on 16 vCPUs (AMD EPYC).", "r²SCAN+rVV10 single point with band energies (7 atoms, 48 k-points, bands at 196 k-points): 14 s on 16 vCPUs (AMD EPYC).", "r²SCAN+rVV10 single point with band energies (7 atoms, 48 k-points, bands at 22 k-points): 17 s on 4 vCPUs (AMD EPYC).", "r²SCAN+rVV10+SOC single point with band energies, 2 runs (7 atoms, 36 k-points): 16 s (bands at 11 k-points) and 26 s (with a search for the band edges over many further k-points) on 16 vCPUs (AMD EPYC).", "Together these used 26 vCPU-minutes."]}}